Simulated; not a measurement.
{"material": "amorphous Sb₂₄Ge₆Se₇₀", "family": "infrared chalcogenide glasses", "design": {"base": "Se", "second": "Ge", "second_percent": 6, "third": "Sb", "third_percent": 24, "fourth": null, "fourth_percent": 0}, "nominal_atomic_percent": {"Ge": 6.0, "Sb": 24.0, "Se": 70.0}, "method": "A learned potential (a NEP) cooled 6 melts of about 100 atoms (starting temperature 1200 K) at 0.7 K/ps, under 0.3 GPa, and another, PET-MAD, annealed them. r²SCAN+rVV10 then relaxed each glass's atoms and volume at 0 K. The melts were cooled under a load, which was chosen to bring six trial glasses near their measured densities. So fast a quench leaves more disorder than a real glass has, and the composition may really crystallise or unmix. The cells were relaxed in r²SCAN+rVV10 at one k-point, without spin, first by VASP and then more tightly by our DFT code, which moved a cell's atoms by up to 0.35 Å. The density, the neighbours, the spectrum and HSE06's levels are our DFT code's, of the cells as it left them. The moduli, the formation energy and any dielectric constant are VASP's, of the cells as VASP had left them. A cell counts as relaxed if no force is over 0.15 eV/Å. A learned potential proposes how the ions follow a strain or a field, and directions in which it slides are pinned. That can leave one cell's modulus a fifth too high. The moduli are Voigt's averages, an upper bound. Neighbours are counted within 0.4 Å of the sum of their covalent radii but not across four-membered rings, and their means are over the atoms. The mean bond length averages each kind of bond's median. The formation energy is from the elements' crystals and molecules, whose runs had their own cutoff and k-meshes, with no correction. The electrons' responses are plain r²SCAN's. The spectrum is our DFT code's, of independent electrons on a 2×2×2 mesh, with the empty bands raised by HSE06's shift. Tauc's line is fitted where α is 100,000 to 400,000 per cm. The index is at 1550 nm, from that spectrum alone. The index leaves out the defects' absorption, below the Tauc gap or under 0.25 eV in r²SCAN. From that cut up to the foot of the range of Tauc's fit, or to 0.2 eV above the cut if that is higher, ε₂ is capped by a curve of Tauc's form, (1 − cut/E)², which is scaled to meet the spectrum there, so that ε₂ falls to zero with no step. That shape is a choice. The index's standard error holds the cut and the cap still. A nearly gapless cell's index can be a fifth from the others'. The gap between a cell's HSE06 levels is left out where its gap at Γ in r²SCAN+rVV10 is under 0.25 eV, as such a cell may have a lower state with spin. In plain r²SCAN the mean gap of the cells whose HSE06 gaps are given is 0.36 eV at Γ, but 0.23 eV on the spectrum's mesh, so a gap at Γ can overstate a cell's band gap.", "check_against_measurements": {"summary": "Against measurements on chalcogenide films and glasses, this method's mean error, and its root-mean-square error in a change, were: density 3% low and 4% (32 cases, and 1 with no value); Young's modulus 14% low and 20% (32 cases); index 7% high and 11% (18 cases); dielectric constant κ 4% high and 24% (8 cases, and 2 with no value); Tauc gap 22% low and 29% (27 cases). Over amorphous materials of all sorts, they were 1% high and 2% for 50 bond lengths, and 1% high and 13% for 53 coordination numbers. Between like materials the Tauc gap did no better than predicting no change. There were too few cases to judge dielectric constant κ. No formation energy or thermal conductivity was compared. The check didn't have the cap on the spectrum, or our DFT code's relaxation, spectra and levels, so the errors with those are untested.", "properties": {"density": {"bar": "met", "least_change_taken_as_resolved": "10%"}, "Young's modulus": {"bar": "missed, with an error in a change of 20%, against a bar of 13% and 44% for predicting no change", "least_change_taken_as_resolved": "22%"}, "refractive index": {"bar": "missed, with an error in a change of 11%, against a bar of 3.5% and 22% for predicting no change", "least_change_taken_as_resolved": "13%"}, "mean bond length": {"bar": "missed, with an error in a change of 2.7% among films, against a bar of 2% and 22% for predicting no change", "least_change_taken_as_resolved": "4%"}, "mean coordination number": {"bar": "missed, with an error in a change of 13% (15% among films), against a bar of 10% and 69% for predicting no change", "least_change_taken_as_resolved": "17%"}}, "failed": {"Tauc gap, between like materials": "an error in a change of 29%, against a bar of 9% and 24% for predicting no change"}}, "density_g_per_cm3": {"mean": 4.826, "standard_error": 0.017, "cells": 6}, "youngs_modulus_gpa": null, "refractive_index": {"mean": 2.936, "standard_error": 0.018, "cells": 6}, "tauc_gap_ev": {"mean": 1.45, "standard_error": 0.031, "cells": 6}, "mean_coordination": {"mean": 2.44, "standard_error": 0.019, "cells": 6}, "mean_bond_length_angstrom": {"mean": 2.538, "standard_error": 0.003, "cells": 6}, "formation_energy_ev_per_atom": {"mean": -0.125, "standard_error": 0.002, "cells": 6}, "reuss_lower_bound_on_youngs_modulus_gpa": null, "neighbours": {"Ge": {"Se": {"number": 4.0, "median_distance_angstrom": 2.378}}, "Sb": {"Se": {"number": 3.222, "median_distance_angstrom": 2.634}}, "Se": {"Ge": {"number": 0.343, "median_distance_angstrom": 2.378}, "Sb": {"number": 1.105, "median_distance_angstrom": 2.634}, "Se": {"number": 0.59, "median_distance_angstrom": 2.36}}}, "spectrum": {"note": "Near and below the gap it includes the defect states that so fast a quench leaves. There one cell's transition can dominate, and so coarse a mesh can exaggerate it.", "photon_energy_ev": [0.4, 0.9, 1.4, 1.9, 2.4, 2.9, 3.4, 3.9, 4.4], "epsilon_2": [0.0, 2.517, 1.293, 2.225, 5.183, 8.359, 10.494, 10.927, 10.524]}, "each_cells_hse06_gap_between_levels_at_gamma_ev": [0.56, 0.585, 0.346, null, 0.624, 0.913], "hse06_shift_of_the_spectrum_ev": 0.424, "each_cells_refractive_index": [2.991, 2.968, 2.954, 2.886, 2.878, 2.938], "notes_on_the_results": {"why_null": "Values of youngs_modulus_gpa and reuss_lower_bound_on_youngs_modulus_gpa that aren't known to be sound are left out.", "remarks": ["Cell 1 gave no response to a field. As VASP had left it, its gap in r²SCAN is under 0.25 eV, which is too narrow for a finite field.", "Cell 2 gave no response to a field. As VASP had left it, its gap in r²SCAN is under 0.25 eV on the spectrum's finer mesh, which is too narrow for a finite field, and its response is left out.", "Cell 3 gave no response to a field. As VASP had left it, its gap in r²SCAN is under 0.25 eV, which is too narrow for a finite field.", "Cell 4 gave no response to a field. As VASP had left it, its gap in r²SCAN is under 0.25 eV, which is too narrow for a finite field.", "HSE06's highest filled and lowest empty levels at Γ may be a defect's.", "HSE06's shift is how much further apart it puts the six levels on each side of the gap, on average, than r²SCAN does.", "Tauc's line is fitted to the cells' mean r²SCAN spectrum of independent electrons, raised by HSE06's shift, where α is 100,000 to 400,000 cm⁻¹.", "The cells that have a spectrum have a mean density of 4.826 g/cm³.", "The index depends on the place and the shape of its cut. With a linear ramp from 0.2 eV below the cut to 0.2 eV above it, in place of the cap, it would be 2.969."]}, "run_times": ["melt and quench on a learned NEP in LAMMPS, and an anneal on PET-MAD-S 1.6, 6 runs (100 atoms): 802 to 1,980 s each on 4 vCPUs (AMD EPYC, Intel Xeon).", "r²SCAN+rVV10 relaxation in our DFT code, 6 runs (100 atoms): 118 to 245 s each on 8 vCPUs (AMD EPYC, Intel Xeon).", "r²SCAN optical spectrum and HSE06 levels in our DFT code, 6 runs (100 atoms): 123 to 364 s each on 16 vCPUs (AMD EPYC, Intel Xeon)."]}